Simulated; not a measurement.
{"formula": "Pr5Si4", "space_group": "P4_12_12", "property": "electric field gradients and quadrupole couplings", "method": {"name": "r²SCAN", "program": "our DFT code", "known_error": "These runs use our DFT code's usual PAW data, as the ground state did."}, "notes": ["The gradients are for atoms at rest. Vzz is the tensor's principal value of largest size. A site's number counts its element's sites in the structure's order.", "The gradients are those of the magnetic state, whose order, uneven filling of the orbitals or slight distortion can give a site a gradient or an asymmetry that the structure's symmetry forbids. Where it makes a site's atoms differ, the largest is given.", "In our tests on five metals of lanthanides with 4f in the core, each relaxed in both codes, our DFT code's and VASP's gradients at atoms other than the lanthanide and Pt differed by up to a quarter, and small ones and their asymmetries by more.", "The remaining notes are on the crystal's structure and ground state.", "Pr is calculated as trivalent, with its 4f electrons held in the core, so their moment and levels are left out. Its PAW file is pslibrary's, regenerated with an added f projector that was set by agreement with VASP."], "caution": "Some of these results are doubtful; see the notes after them.", "values": {"sites": {"Pr1": {"Vzz_1e21_V_per_m2": null}, "Pr2": {"Vzz_1e21_V_per_m2": null}, "Pr3": {"Vzz_1e21_V_per_m2": null}, "Si1": {"Vzz_1e21_V_per_m2": 2.35, "asymmetry": 0.68, "Vzz_axis": "towards a neighbouring Si"}, "Si2": {"Vzz_1e21_V_per_m2": 2.59, "asymmetry": 0.91, "Vzz_axis": "at 20° to its shortest bond (to Si)"}}}, "structure": {"cell": {"a": 7.959, "c": 15.393}, "sites": [["Pr", "4a", 0.191, 0.191, 0], ["Pr", "8b", 0.0103, 0.6215, 0.6977], ["Pr", "8b", 0.0204, 0.1272, 0.6249], ["Si", "8b", 0.0781, 0.2887, 0.809], ["Si", "8b", 0.169, 0.803, 0.9532]], "relaxed_in": "r²SCAN", "starting_structure": "a measured one from the Crystallography Open Database"}, "ground_state": {"method": "r²SCAN", "program": "our DFT code", "energy_above_hull_meV_per_atom": 0, "magnetic_order_without_4f_moments": "ferromagnetic"}, "notes_on_the_results": {"notes": ["In 10²¹ V/m², Vzz comes out as −1.32 (asymmetry 0.41) at Pr1, +9.69 (asymmetry 0.29) at Pr2 and −7.49 (asymmetry 0.45) at Pr3. That isn't given as a value, since the 4f electrons are frozen as a round shell, which leaves out their own gradient.", "Where the asymmetry is near 1, Vzz's sign and axis say little.", "The remaining notes are on the crystal's structure and ground state.", "DFT often gives a metal weak moments, outside its 4f shells, that the real one lacks, so this one's may not be real. In the real crystal, ordered 4f spins can induce such weak moments, and set their order."]}, "run_times": {"this_property": ["Our DFT code, r²SCAN single point with electric field gradients (36 atoms, 100 k-points, spin-polarised): 2.8 min on 16 vCPUs (Intel Xeon).", "Our DFT code, r²SCAN single point with electric field gradients on a coarser k-mesh as a check (36 atoms, 64 k-points, spin-polarised): 17 min on 4 vCPUs (Intel Xeon).", "Together these used 1.9 vCPU-hours."]}}